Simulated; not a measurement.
{"formula": "Ba2HfSe2S2", "space_group": "I4/mmm", "property": "point defect", "of": {"defect": "Nb on Hf's site"}, "method": {"name": "HSE06 supercell at one k-point, with the atoms held where r²SCAN+rVV10 left them after a search in PBEsol, and corrected for its size", "program": "VASP 6.6.1, with our DFT code for the band gap and the permittivities, and pydefect 0.10.1 for the correction"}, "notes": ["Charges from +1 to −1 were calculated, in a supercell of 56 atoms whose images lie 9.9 Å apart. There, at one mean-value k-point, away from Γ, VASP relaxed eleven defect structures with PBEsol, and then, with r²SCAN+rVV10, the best at each charge that the defect held. A relaxation stops, often at its first step in the second functional, once it is predicted to gain under 4 meV more in the first or 8 meV in the second, and that gain is counted. One that runs out of steps may have up to 50 meV left. The size correction (after Kumagai and Oba) uses a static permittivity of 17 to 30 by axis.", "Where Nb has a partly filled d or f shell, its levels are less sure, since its structures and spins come from semilocal functionals, and a hybrid too can misplace such a shell.", "Only the nearest neighbours are listed, so longer bonds may be left out.", "The remaining notes are on the crystal's structure and ground state.", "With spin–orbit coupling a gap in r²SCAN+rVV10 is usually too narrow, so it needn't be nearer the real one than the gap without."], "caution": "The crystal's structure or ground state is in some doubt; see the notes after the results.", "values": {"host_band_gap_eV": 1.41, "stable_charges": [1, 0], "further_charges_may_be_stable": true, "transition_levels": [{"charges": "+1/0", "above_valence_band_eV": 0.92, "below_conduction_band_eV": 0.48}]}, "structure": {"cell": {"a": 4.939, "c": 16.352}, "sites": [["Ba", "4e", 0, 0, 0.3611], ["Hf", "2a", 0, 0, 0], ["Se", "4e", 0, 0, 0.1644], ["S", "4c", 0, 0.5, 0]], "relaxed_in": "r²SCAN+rVV10", "starting_structure": "a calculated one from the Alexandria database"}, "ground_state": {"method": "r²SCAN+rVV10", "program": "our DFT code", "energy_above_hull_meV_per_atom": 0, "magnetic_order": "none"}, "notes_on_the_results": {"notes": ["VASP then ran HSE06 on three of the defect's structures and on the perfect cell, with the atoms held. Those are the states that were stable in r²SCAN or might become so, with any other spin that lay lowest in PBEsol but that neither of the two could hold, and the hybrid hasn't tested any other charge. The valence-band top is the perfect cell's highest level, moved by r²SCAN's step from its k-point to the true top, and the gap of 1.4 eV is HSE06's by our DFT code. These values leave out spin–orbit coupling, which narrows the ground state's gap by 0.11 eV.", "As the Fermi level rises through the gap, the defect's charge goes from +1 to 0. (+1/0) lies 0.92 eV above the valence-band top and 0.48 eV below the conduction-band bottom. No negative state was found to be stable in the gap (but no starting structure put a second electron into the first one's distortion).", "Counting from the valence-band top, the study from r²SCAN+rVV10's energies, in the same gap, has (+1/0) at 0.85 eV. That study's energy at a charge of 0 isn't plain r²SCAN's, whose self-interaction tends to spread a carrier. The trapped electron's energy is taken from its orbital, as calculated in the same structure without that carrier.", "At a charge of +1, it has 4 S at 2.34 to 2.54 Å and 2 Se at 2.61 Å, where Hf had 4 S at 2.47 Å and 2 Se at 2.69 Å. At a charge of 0, with one unpaired electron and 80% of the atoms' spin on one Nb, it has 4 S at 2.46 Å and 2 Se at 2.64 Å, where Hf had 4 S at 2.47 Å and 2 Se at 2.69 Å.", "With self-interaction taken out, the study in r²SCAN traps an electron 0.55 eV from the conduction-band bottom, at a charge of 0. Methods can differ by half an eV or more on such a carrier, even on one structure.", "The remaining notes are on the crystal's structure and ground state.", "At its size, the gap in r²SCAN+rVV10 is typically 20 to 40% too narrow, by our tests, and can be under half the real one."], "on_the_method": {"known_error": "Twenty donors' levels were 0.13 eV from measured ones on average, but the eight deeper than 0.1 eV were 0.3 off and the worst 1.2."}}, "run_times": {"this_property": ["Our DFT code, r²SCAN single point, 2 runs (7 atoms): 9 s (75 k-points) and 11 s (243 k-points) on 4 vCPUs (AMD EPYC).", "Our DFT code, r²SCAN single point with band energies, 2 runs (7 atoms, 147 k-points): 10 s (bands at 7 k-points) and 16 s (bands at 65 k-points) on 4 vCPUs (AMD EPYC).", "Our DFT code, HSE06 single point with band energies (7 atoms, 72 k-points, bands at 1 k-point): 33 s on 16 vCPUs (AMD EPYC).", "Our DFT code, r²SCAN single point with band energies (7 atoms, 147 k-points, bands at 4 k-points): 15 s on 4 vCPUs (Intel Xeon).", "Our DFT code, r²SCAN DFPT Γ-point phonons, permittivity and Born charges with their ground state (7 atoms, 147 k-points, further k-points of its own for the field's response): 24 s on 16 vCPUs (AMD EPYC).", "pydefect, finite-size charge corrections, 19 runs: 2 to 4 s each on 4 vCPUs, summing to 46 s.", "Its runs, timed or not, include those on the perfect crystal, and the semilocal search for the defect's structures."]}}